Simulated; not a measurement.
{"formula": "YZnAl", "space_group": "Ima2", "property": "electric field gradients and quadrupole couplings", "method": {"name": "r²SCAN", "program": "dft", "known_error": "In our tests on 74 crystals, none a known magnet or with a U, 83 quadrupole couplings lay typically 10% from the measured ones, but small ones can be far off, and in four salts with nearly degenerate d orbitals Fe's Mössbauer splittings were mostly 1.6 to 3 times too large."}, "notes": ["The gradients are for atoms at rest. Vzz is the tensor's principal value of largest size. A coupling is the size of eQVzz/h, for the isotope's tabulated quadrupole moment Q (Stone, IAEA, INDC(NDS)-0833, 2021).", "The gradients are those of the magnetic state, whose order, uneven filling of the orbitals or slight distortion can give a site a gradient or an asymmetry that the structure's symmetry forbids. Where it makes a site's atoms differ, the largest is given. An NQR line leaves out the hyperfine field of that order, which would split it."], "caution": "Some of these results are doubtful; see the notes after them.", "structure": {"cell": {"a": 4.481, "b": 7.633, "c": 7.183}, "sites": [["Y", "4b", 0.25, 0.219, 0], ["Zn", "4b", 0.25, 0.581, 0.2003], ["Al", "4b", 0.25, 0.5904, 0.7879]], "relaxed_in": "r²SCAN", "starting_structure": "a calculated one from the Alexandria database"}, "values": {"sites": {"Y": {"Vzz_1e21_V_per_m2": -3.89, "asymmetry": 0.47}, "Zn": {"Vzz_1e21_V_per_m2": 4.34, "asymmetry": 0.4, "isotope": "67Zn", "quadrupole_coupling_size_MHz": 12.8, "highest_NQR_line_MHz": 3.73}, "Al": {"Vzz_1e21_V_per_m2": 1.21, "asymmetry": 0.6, "Vzz_axis": "at 67° to its shortest bond (to Zn)", "isotope": "27Al", "quadrupole_coupling_size_MHz": 4.27, "highest_NQR_line_MHz": 1.21}}}, "ground_state": {"method": "r²SCAN", "program": "dft", "energy_above_hull_meV_per_atom": 14, "magnetic_order": "ferromagnetic"}, "notes_on_the_results": {"notes": ["By Löwdin's projections, Al's p orbital along the axis of Vzz holds 0.95 electrons, and the two across it 0.88 each on average. These counts move charge from anions to cations, so they compare only between sites with like neighbours, and to about 0.03 electron. In our tests an imbalance of under 0.2 electron followed the gradient poorly.", "At Y and Zn, a coarser mesh of k-points may change the gradient by up to a quarter, or by 0.04 × 10²¹ V/m² where it is small.", "The remaining notes are on the crystal's structure and ground state.", "The crystal lies 14 meV per atom above another structure of this formula, one built by analogy with a form of HoRhAl, in space group Pnma.", "DFT often gives a metal weak moments that the real one lacks, so this one's may not be real."]}, "run_times": {"this_property": ["r²SCAN single point with electric field gradients, 2 runs (6 atoms, spin-polarised): 41 s (1,440 k-points) and 1.9 min (3,456 k-points) on 16 vCPUs (Intel Xeon).", "r²SCAN single point (6 atoms, 768 k-points, spin-polarised): 45 s on 16 vCPUs (Intel Xeon).", "Together these used 54 vCPU-minutes."]}}